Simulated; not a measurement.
{"formula": "CsHgRhCl6", "space_group": "P312", "property": "refractive index and optical absorption", "method": {"name": "r²SCAN+rVV10 by independent particles, moved to HSE06's gap, without excitons, local fields, phonons or spin–orbit coupling", "program": "dft", "known_error": "In our tests on 54 crystals with direct gaps over 1.2 eV, it missed the refractive index measured below the gap by 3% on average, while Abbe numbers were about a quarter too high, and absorption near the edge was often only half the measured."}, "notes": ["If p, d or f levels of Hg form a band edge, spin–orbit coupling mixes them, which can brighten a weak or forbidden transition, though not one that parity forbids.", "If this gap lies between the filled and the empty d levels of Rh, excitations within that shell can absorb light far below it.", "The onsets share the error of HSE06's gap. In our tests on 13 compounds of Ru, Rh or Os without moments, to which it gave under 2.3 eV, HSE06's gap was always wider than the measured one, by 0.35 eV on average.", "Coordinates of k are in the reciprocal axes of the conventional cell.", "The remaining notes are on the crystal's structure and ground state.", "In our tests on compounds of Rh, Ir, Pd, Pt or Au with oxygen or a halogen, the gap in r²SCAN+rVV10 was typically 30 to 50% narrower than HSE06's, which may itself be too wide."], "caution": "Some of these results are doubtful; see the notes after them.", "structure": {"cell": {"a": 6.564, "c": 7.612}, "sites": [["Cs", "1a", 0, 0, 0], ["Hg", "1d", "1/3", "2/3", 0.5], ["Rh", "1f", "2/3", "1/3", 0.5], ["Cl", "6l", 0.3813, 0.0392, 0.6795]], "relaxed_in": "r²SCAN+rVV10", "starting_structure": "a calculated one from the Alexandria database"}, "values": {"refractive_index_at_long_wavelengths": 1.84, "electronic_permittivity": 3.38, "refractive_index_at_589_nm": 1.89, "refractive_index_at_589_nm_by_polarisation": {"across c": 1.92, "along c": 1.85}, "birefringence_at_long_wavelengths": 0.058, "birefringence_at_589_nm": 0.072, "abbe_number": 21, "onset_of_direct_absorption_at_1_per_μm_eV": 3.67, "onset_above_band_gap_eV": 0.04, "onset_of_direct_absorption_at_10_per_μm_eV": 4.55, "direct_absorption_at_589_nm_per_μm": 0, "efficiency_of_an_ideal_solar_cell_0.5_μm_thick_by_direct_absorption_percent": 0.7}, "ground_state": {"method": "r²SCAN+rVV10", "program": "dft", "energy_above_hull_meV_per_atom": 52, "magnetic_order": "none"}, "notes_on_the_results": {"notes": ["Every transition is moved up by 1.31 eV, which makes the least direct gap 3.65 eV, as in HSE06. That is also its band gap, to within 0.02 eV.", "The transition across r²SCAN+rVV10's least direct gap, at a point near k = (0.44, −0.22, 0.28), is forbidden or nearly so: its Kane energy 2|p|²/m is under 0.01 eV. The first transition at that point whose mean Kane energy is 1 eV or more lies 2.73 eV higher.", "Up to 11 eV, the mean ε₂, smoothed by 0.1 eV, has peaks of 0.54 at 3.8 eV, 2.3 at 4.6 eV, 4.9 at 5.5 eV and 8.7 at 6.5 eV.", "Spin–orbit coupling, which is left out, narrows the least direct gap by 0.07 eV, and may move the onsets by as much."]}, "run_times": {"this_property": ["HSE06 single point with band energies (9 atoms, 48 k-points, bands at 5 k-points): 36 s on 16 vCPUs (Intel Xeon).", "r²SCAN+rVV10 single point with independent-particle optics (9 atoms, 81 k-points, 99 bands, k·p interpolation between the k-points): 23 s on 4 vCPUs (AMD EPYC).", "r²SCAN+rVV10 single point with independent-particle optics (9 atoms, 81 k-points, 1 k-point for the optics, 23 empty bands): 17 s on 4 vCPUs (AMD EPYC).", "Together these used 12 vCPU-minutes."]}}